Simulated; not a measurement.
{"material": "amorphous Al₄₈Hf₃₃Ti₁₉ oxide", "nominal_atomic_percent": {"Al": 17.39, "Hf": 11.96, "O": 63.77, "Ti": 6.88}, "how_its_cells_were_made": "The learned potential PET-MAD-S 1.6 cooled 6 melts of about 101 atoms (starting temperature 3800 to 4500 K) at 84 to 99 K/ps, with its pressure corrected to DFT's, to 45% of their starting temperature, and then to 300 K in a few ps. VASP, in r²SCAN+rVV10 without spin, then relaxed each glass's atoms and volume at 0 K. Springs kept the hot anions from pairing. So fast a quench leaves more disorder than a real glass has, and the composition may really crystallise or unmix.", "cell": "Number 4 of 6. One cell's values scatter about the glass's.", "atoms_in_the_cell": {"Al": 18, "Hf": 12, "O": 65, "Ti": 7}, "structure": {"method": "A learned potential's quench, last relaxed in r²SCAN+rVV10 by our DFT code.", "cubic_cell_side_angstrom": 10.731, "positions_angstrom": {"Al": [[4.72, 7.37, 4.87], [2.63, 8.33, 2.54], [6.14, 9.0, 9.23], [8.39, 0.32, 8.18], [3.73, 0.6, 1.24], [8.39, 9.77, 0.48], [5.25, 4.48, 5.54], [0.51, 3.46, 5.29], [0.64, 5.99, 3.52], [8.31, 4.67, 6.27], [3.2, 10.42, 8.83], [2.16, 5.42, 9.29], [10.69, 4.87, 0.57], [3.12, 7.87, 9.93], [1.06, 9.7, 0.66], [2.99, 5.86, 1.45], [10.04, 7.77, 1.63], [3.08, 4.81, 4.2]], "Hf": [[10.26, 10.24, 5.96], [9.97, 1.58, 0.17], [4.43, 2.35, 9.15], [6.87, 1.69, 6.03], [8.02, 7.66, 3.87], [7.69, 7.9, 6.87], [3.26, 1.43, 6.1], [1.47, 0.37, 3.39], [6.83, 2.04, 1.75], [7.57, 3.31, 9.52], [0.13, 8.51, 8.73], [5.52, 5.75, 8.68]], "O": [[7.43, 1.49, 3.83], [6.83, 3.71, 5.69], [7.13, 9.77, 7.92], [3.4, 0.53, 4.21], [0.89, 2.42, 3.81], [2.7, 1.37, 8.26], [4.33, 8.63, 3.59], [6.01, 2.28, 10.65], [9.28, 7.33, 8.34], [2.31, 6.58, 3.07], [7.08, 5.39, 10.47], [8.58, 0.67, 6.25], [10.09, 9.08, 10.64], [9.95, 7.0, 3.34], [1.69, 5.39, 0.29], [5.56, 0.33, 5.38], [5.18, 5.62, 6.83], [4.64, 5.68, 4.32], [1.34, 0.33, 5.58], [2.58, 1.75, 1.91], [9.64, 3.71, 5.8], [2.65, 10.03, 1.75], [1.58, 7.2, 9.16], [3.34, 10.16, 7.0], [3.32, 7.59, 5.88], [0.36, 0.42, 1.37], [8.58, 0.4, 9.95], [0.78, 8.67, 6.74], [2.91, 4.28, 2.52], [0.94, 8.3, 1.7], [8.25, 6.3, 5.62], [9.52, 4.46, 9.87], [6.3, 7.87, 5.44], [0.19, 4.76, 2.36], [0.5, 3.1, 0.63], [1.77, 9.11, 4.03], [10.13, 0.01, 3.92], [4.34, 9.0, 9.21], [8.42, 2.82, 0.64], [6.62, 7.4, 8.59], [7.91, 4.96, 8.04], [3.96, 0.64, 10.25], [10.68, 1.93, 9.06], [8.74, 8.84, 2.13], [6.46, 3.81, 2.46], [6.9, 9.08, 0.01], [1.59, 2.72, 6.48], [7.59, 1.96, 8.06], [6.94, 9.56, 3.66], [3.27, 7.61, 0.94], [4.66, 5.42, 1.05], [3.86, 3.43, 5.17], [8.88, 8.82, 5.49], [8.31, 0.51, 1.62], [3.76, 6.27, 9.33], [5.25, 0.64, 2.16], [6.87, 6.63, 2.7], [9.71, 6.46, 0.47], [5.73, 3.83, 8.83], [4.98, 1.91, 7.22], [2.96, 3.68, 9.29], [1.36, 4.96, 4.8], [9.95, 10.18, 7.97], [0.93, 4.63, 8.3], [1.85, 9.61, 9.76]], "Ti": [[6.31, 5.36, 1.55], [1.49, 3.19, 2.21], [2.35, 9.05, 5.84], [5.14, 10.33, 3.79], [8.68, 6.02, 9.59], [1.34, 2.89, 8.34], [8.37, 10.71, 3.38]]}}, "density": {"method": "The volume that VASP's r²SCAN+rVV10 gave after the learned potential's quench.", "known_error": "It was 4% from the measured density (root mean square) in 45 oxide glasses and dense films.", "g_per_cm3": 5.38}, "thermal_conductivity": {"method": "Calculated by the harmonic theory of Allen and Feldman, in r²SCAN+rVV10 without spin, by our plane-wave PAW DFT code. That relaxed the cell's atoms again at its volume, to 0.003 eV/Å, and found its force constants by perturbation theory, at 500 eV and Γ. They were interpolated to 4×4×4 wavevectors, with the long-ranged forces of the Born charges. A mode's diffusivity sums its couplings to the others by the heat flux, and we gave that sum's delta function a Gaussian's standard deviation of 1.3 meV, which is four spacings of the lower half of the modes. The modes have Bose–Einstein statistics, and the structure is frozen at every temperature. Anharmonicity, the long free paths of sound waves, any electrons' heat and a film's interfaces are left out.", "known_error": "It usually reads low, and it failed its check on films. For about 55 bulk oxide glasses at room temperature, it gave a median 0.8 of the measured value, and 0.65 to 1.1 for eight in ten. About a quarter of those were measured as diffusivities, which we multiplied by our own heat capacities. For 19 oxide and nitride films the median was 0.8 too, but that range was 0.5 to 1.6, and it predicted the changes between one laboratory's films no better than assuming none. In–Zn and In–Ga–Zn oxides read 0.45 to 0.75, and no oxide of Hf or Zr could be checked. Other temperatures are nearly unchecked, and the cold values can be much lower still, as Si₃N₄'s was at 100 K.", "at_300_k_w_per_m_k": 0.92, "along_x_y_and_z_at_300_k_w_per_m_k": [0.954, 0.901, 0.907], "by_temperature_w_per_m_k": {"100 K": 0.386, "150 K": 0.576, "200 K": 0.725, "250 K": 0.837, "300 K": 0.92, "400 K": 1.03, "500 K": 1.09, "600 K": 1.13}}, "dielectric_response": {"method": "Perturbation theory in r²SCAN+rVV10 by our DFT code, on a shifted 2×2×2 mesh, with the ions' part from the harmonic modes at Γ. One soft mode can dominate that part in a cell.", "known_error": "These weren't themselves checked against measurements. In 356 oxide cells both constants were a median 2% above those of a method in VASP, whose static constant erred by about 25% against measured oxides. That one was 1.6 to 1.8 times too high for five of nine films with much La or Zr, and only 0.4 to 0.6 of the four highest measured constants, those of Nb₂O₅, SrTa₂O₆, LaLuO₃ and a bismuth borate.", "electronic_dielectric_constant": 3.65, "static_dielectric_constant": 12.9, "mean_born_charges_e": {"Al": 2.97, "Hf": 4.81, "O": -2.17, "Ti": 4.3}}, "run_times": ["r²SCAN+rVV10 relaxation, perturbation theory with a field and Allen–Feldman sums in our DFT code (102 atoms): 631 s on 16 vCPUs (AMD EPYC)."]}